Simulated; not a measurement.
{"title": "Be dissolved in OsAl", "series": ["Be in intermetallic compounds, on a host atom's site", "Guests in OsAl, on the Al site", "Guests in OsAl, on the Os site"], "method": "Plane-wave PAW DFT in our DFT code, in a neutral periodic cell of the ideal crystal, of fixed size, at 0 K, with no zero-point energy or spin–orbit coupling. The learned potential PET-MAD-S 1.6 proposed starting structures, and gives none of the values. r²SCAN relaxed them with quicker settings: a 2×2×2 k-mesh, a smearing of 0.2 eV, coarser grids, larger cores for a host's late metals, and plane waves that fade out around 390 eV. r²SCAN's energies are single points at those structures, on a 5×5×5 mesh (interpolated from a coarser one) with that cutoff at 570 eV and a search for lower electronic and magnetic states, and are extrapolated from a smearing of 0.1 eV to none. PBEsol, RPBE and optB86b-vdW gave single points on the coarse mesh, with spin only where r²SCAN has moments and with those structures stretched to each one's own lattice, and take r²SCAN's correction for the mesh.", "definitions": "A solution energy is that of putting one guest atom in the crystal, and is positive where that costs energy. The guest comes from hexagonal close-packed Be. A removed host atom goes to a reservoir at either of two limits. Each is where the host meets that pure element (hexagonal close-packed Os; face-centred cubic Al) or, if that comes first, where the other element's vacancies cost nothing. Each method has its own limits, which are named as in r²SCAN. These are outer bounds, which ignore antisites, the host's other compounds and any that the guest would form. A relaxation volume is by how much the defect would swell a free crystal, from the cell's pressure. The strain energy is roughly what that swelling would take off the solution energy, and hasn't been taken off. A route's highest saddle includes the making of any vacancy, and so is its activation energy in equilibrium, along its easiest direction. Routes and sites that aren't listed aren't compared, and may be lower.", "known_errors": "These solution energies haven't been checked against measurements. In compounds, activation energies were on average 51% off the measured ones, and 9 of 10 were too high. That misses our mark for the values. In tests, a final mesh 1.6 times as dense moved 9 solution energies by 0.03 eV on average (0.9% of their size, and 0.06 eV at most). Cells of twice the size moved 15 solution energies by 0.05 eV on average (1.4% of their size, and 0.19 eV at most). VASP in our DFT code's place moved 9 solution energies by 0.01 eV on average (0.3% of their size, and 0.03 eV at most).", "doubts": ["Some of these results are doubtful; see the notes after them."], "host": {"name": "OsAl", "structure": "CsCl type", "space_group": "Pm-3m (221)", "r²SCAN lattice constants, Å": [2.998, 2.998, 2.998], "r²SCAN bulk modulus, GPa": 253, "supercell": "108 sites, at least 12.72 Å from their images", "formation energy, eV per atom": {"r²SCAN": -0.44, "PBEsol": -0.35, "RPBE": -0.36, "optB86b-vdW": -0.37}, "r²SCAN mean Bader charges, e": {"Os": -2.29, "Al": 2.29}, "r²SCAN chemical potentials, in eV from the pure elements'": {"Os-rich": {"Os": 0.0, "Al": -0.89}, "Al-rich": {"Os": -0.89, "Al": 0.0}}}, "sites": {"on the Os site": {"solution energy, eV": {"against pure Os": {"r²SCAN": 0.7, "PBEsol": 0.72, "RPBE": 0.7, "optB86b-vdW": 0.75}, "Os-rich": {"r²SCAN": 0.7, "PBEsol": 0.72, "RPBE": 0.7, "optB86b-vdW": 0.75}, "Al-rich": {"r²SCAN": -0.18, "PBEsol": 0.01, "RPBE": -0.03, "optB86b-vdW": 0.02}}, "agreement": "r²SCAN, PBEsol, RPBE and optB86b-vdW put its value against pure Os from 0.70 to 0.75 eV, a spread of 7% of r²SCAN's value.", "in r²SCAN": {"guest's nearest atoms' distances, Å": {"Al": [2.63, 2.63, 2.63, 2.63, 2.63, 2.63, 2.63, 2.63], "Os": [2.97, 2.97, 2.97, 2.97, 2.97, 2.98]}, "guest's Bader charge, e": 0.57, "guest's Bader volume, Å³": 7.7, "guest's moment, μB": 0.0, "relaxation volume, Å³": -1.3, "those distances in the perfect crystal, Å": {"Al": [2.6, 2.6, 2.6, 2.6, 2.6, 2.6, 2.6, 2.6], "Os": [3.0, 3.0, 3.0, 3.0, 3.0, 3.0]}, "guest's distance from the site, Å": 0.0, "largest move of a host atom, Å": 0.04, "strain energy of the fixed cell, eV": 0.0, "atoms around the guest (x y z from it, Å)": "Al 1.52 1.52 1.51; Al 1.52 -1.52 1.51; Al 1.52 1.52 -1.52; Al 1.52 -1.52 -1.52; Al -1.52 1.52 1.51; Al -1.52 -1.52 1.51; Al -1.52 1.52 -1.52; Al -1.52 -1.52 -1.52; Os 2.97 0.00 0.00; Os 0.00 2.97 0.00; Os 0.00 -2.97 0.00; Os -2.97 0.00 0.00; Os 0.00 0.00 2.97; Os 0.00 0.00 -2.98"}}, "on the Al site": {"solution energy, eV": {"against pure Al": {"r²SCAN": 1.27, "PBEsol": 1.09, "RPBE": 1.05, "optB86b-vdW": 1.09}, "Os-rich": {"r²SCAN": 0.38, "PBEsol": 0.38, "RPBE": 0.32, "optB86b-vdW": 0.35}, "Al-rich": {"r²SCAN": 1.27, "PBEsol": 1.09, "RPBE": 1.05, "optB86b-vdW": 1.09}}, "agreement": "r²SCAN, PBEsol, RPBE and optB86b-vdW put its value against pure Al from 1.05 to 1.27 eV, a spread of 17% of r²SCAN's value.", "in r²SCAN": {"guest's nearest atoms' distances, Å": {"Os": [2.52, 2.52, 2.52, 2.52, 2.52, 2.52, 2.52, 2.52], "Al": [3.01, 3.02, 3.02, 3.02, 3.02, 3.02]}, "guest's Bader charge, e": 1.59, "guest's Bader volume, Å³": 2.1, "guest's moment, μB": 0.0, "relaxation volume, Å³": -4.6, "those distances in the perfect crystal, Å": {"Os": [2.6, 2.6, 2.6, 2.6, 2.6, 2.6, 2.6, 2.6], "Al": [3.0, 3.0, 3.0, 3.0, 3.0, 3.0]}, "guest's distance from the site, Å": 0.0, "largest move of a host atom, Å": 0.08, "strain energy of the fixed cell, eV": 0.01, "atoms around the guest (x y z from it, Å)": "Os 1.46 -1.46 1.45; Os -1.46 -1.45 1.45; Os 1.45 -1.45 -1.46; Os -1.46 1.46 1.45; Os -1.46 -1.45 -1.46; Os 1.46 1.46 1.45; Os 1.46 1.46 -1.46; Os -1.45 1.46 -1.46; Al 0.00 0.00 3.01; Al -0.01 -3.02 0.00; Al 3.02 0.00 0.00; Al 0.00 0.00 -3.02; Al -3.02 0.00 0.00; Al 0.00 3.02 0.00"}}}, "compared": {"Os-rich": {"lowest of these sites": {"r²SCAN": "Al site", "PBEsol": "Al site", "RPBE": "Al site", "optB86b-vdW": "Al site"}, "each route's highest saddle over the guest on its lowest site, eV": {"by Os vacancies": {"r²SCAN": 4.4, "PBEsol": 4.36, "RPBE": 4.02, "optB86b-vdW": 4.23}, "by Al vacancies": {"PBEsol": 5.91, "RPBE": 5.37, "optB86b-vdW": 5.59}}, "lowest of these routes": {"r²SCAN": "by Os vacancies", "PBEsol": "by Os vacancies", "RPBE": "by Os vacancies", "optB86b-vdW": "by Os vacancies"}}, "Al-rich": {"lowest of these sites": {"r²SCAN": "Os site", "PBEsol": "Os site", "RPBE": "Os site", "optB86b-vdW": "Os site"}, "each route's highest saddle over the guest on its lowest site, eV": {"by Os vacancies": {"r²SCAN": 3.19, "PBEsol": 3.32, "RPBE": 2.92, "optB86b-vdW": 3.09}, "by Al vacancies": {"r²SCAN": 8.28, "PBEsol": 7.7, "RPBE": 7.17, "optB86b-vdW": 7.4}}, "lowest of these routes": {"r²SCAN": "by Os vacancies", "PBEsol": "by Os vacancies", "RPBE": "by Os vacancies", "optB86b-vdW": "by Os vacancies"}}}, "notes_on_the_results": {"doubts": ["The route by Os vacancies has doubts, which its own record lists.", "The route by Al vacancies has doubts, which its own record lists."]}, "run_times": ["r²SCAN relaxation of the perfect supercell, in our DFT code (108 atoms): 31 s on 16 vCPUs (AMD EPYC).", "r²SCAN single points at the full cutoff, on the fine mesh with a search for lower electronic states, and on the coarse mesh, in our DFT code, 3 runs (108 atoms): 37 to 82 s each on one H100.", "single points in PBEsol, RPBE, optB86b-vdW, in our DFT code, 3 runs (108 atoms): 12 to 16 s each on one H100.", "relaxations of a reference crystal or molecule in each functional, in our DFT code, 8 runs (1 to 2 atoms): 6 to 21 s each on 8 vCPUs (AMD EPYC).", "a search for single sites' forms with the learned potential PET-MAD-S 1.6, which only proposes structures, 2 runs (108 atoms): 54 to 58 s each on 4 vCPUs (Intel Xeon).", "r²SCAN relaxations of one site, in our DFT code, 2 runs (108 atoms): 48 to 53 s each on 8 vCPUs (AMD EPYC 9755)."]}